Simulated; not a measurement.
{"material": "amorphous SiO₂/largely crystalline HfO₂ with an oxide layer of 75% Ta and 25% Al", "family": "dipole layers between amorphous silica and largely crystalline hafnia", "design": {"dopant": "Al", "codopant": "Ta", "share": 75}, "added_cations_1e14_per_cm2": {"Al": 1.81, "Ta": 5.44}, "method": "Learned potentials made this structure. NEP89 quenched the two films, and PET-MAD relaxed them, and then, with every mass set to 25 u, melted the middle of the stack at 5000 K, held it at 3200 K for 4.5 ps, cooled it to 1400 K in 9 ps and then to 100 K, and relaxed it. r²SCAN at 500 eV (PAW, Γ point, dipole correction) then relaxed it for up to 12 steps, towards 0.12 eV/Å. Atoms tagged 0 stayed where the potentials put them, and those tagged 2 moved as one body. The undoped stacks' and crystalline oxides' values were calculated beforehand in the DFT code, with the same PAW files. A threshold shift is the vacuum step of a blank, which is the same stack with a layer of HfO₂, less this stack's.", "check_against_measurements": "This method missed its check: for six elements, differences between mean shifts were 0.32 V off, where 0.25 was allowed and predicting no change gives 0.44. That supports a large change's direction, and not its size. The other quantities are unchecked. Measured with Al alone, in other stacks: +40 mV for each 10¹⁴/cm² (Suarez-Segovia et al., IEEE Electron Device Letters), and +0.12 V for 0.56 nm of its oxide (Zheng et al., IEEE Transactions on Electron Devices, 2022).", "limits": "There is no silicon channel, gate metal or fixed charge, and the layer was put at the interface by hand. The potentials have no explicit long-range electrostatics. PET-MAD's energies favour large dipoles more than r²SCAN's do, so it probably exaggerates differences between layers. The slab's free faces can set its gap. The melt's height is fixed by an assumed volume for each oxide, which the added thickness mostly repeats.", "note": "This is one small glass. Its step scatters from glass to glass by 0.6 to 1.2 V, depending on the layer, so only the mean of many is a prediction. A state's shares are as the DFT code divides it among the atoms, and another division would give other shares.", "zero_of_the_shifts": "The blank only adds HfO₂ to HfO₂, which should shift nothing, yet its vacuum step lies 0.26 ± 0.05 V from that of the stack with no layer, for an unknown cause. So the zero of these shifts is unsure by about that much, and those from the blank were mostly more negative than the measured ones.", "threshold_shift_of_all_cells_V": {"mean": 0.017, "standard_error": 0.079, "cells": 126, "mean_from_the_stack_with_no_layer": 0.278}, "r2SCAN": {"vacuum_step_hafnia_less_silica_eV": -1.762, "slab_gap_eV": 4.134, "highest_filled_state_shares": {"O": 0.95, "Si": 0.0, "Hf": 0.02, "Ta": 0.02, "Al": 0.01}, "lowest_empty_state_shares": {"O": 0.4, "Si": 0.0, "Hf": 0.6, "Ta": 0.01, "Al": 0.0}, "threshold_shift_V": 0.796, "largest_force_left_eV_per_angstrom": 0.043, "dopants": {"Al": {"effective_coordination_number": 3.94, "oxygen_bond_angstrom": 1.782, "share_of_its_oxygens_on_Si": 0.43, "share_of_its_oxygens_on_Hf": 0.29}, "Ta": {"effective_coordination_number": 4.58, "oxygen_bond_angstrom": 1.911, "share_of_its_oxygens_on_Si": 0.36, "share_of_its_oxygens_on_Hf": 0.27}}, "Si_O_Si_bridges": 42, "oxygens_on_one_Si": 12, "O_O_bonds": 0}, "HSE06_on_that_structure": {"vacuum_step_hafnia_less_silica_eV": -1.874, "slab_gap_eV": 5.151}, "structure_from_the_learned_potentials": {"cell_angstrom": [10.5, 10.5, 29.0], "elements": "O Si Si Si O O O Si O O O O O O O Si O O Si Si O O Si O O Si O O Si O Si O Si O Si O O O Si O O O O O Si Si O O O Si O O O O Si O O Si O O O O O Si O Si O Si Si Si O O O O Hf O O O Hf Hf O Hf O Hf Hf O O Hf O O O O Hf O O O O Hf Hf O O O Hf O O Hf O O O O Hf O Hf Hf O O Hf Hf Hf O O O O O O O O O Hf O O Hf Hf Hf Hf O O O O Hf O O O O O Ta Ta O Ta Ta O O O O O Ta O Al O O O O O Al O O O Ta O O", "tags": "00010101100101010011101101110001011110000001000010010101011110101100010112121211111222221212111212222222112122211212121121221211112122121122211111111111111111111111111111", "positions_angstrom": [[7.743, 0.365, 5.356], [9.655, 6.299, 7.975], [7.18, 1.645, 6.231], [8.428, 5.838, 10.706], [1.966, 5.513, 5.558], [2.652, 3.974, 9.48], [10.245, 7.582, 7.19], [1.528, 8.938, 9.886], [0.3, 9.991, 10.143], [6.762, 8.245, 5.162], [7.498, 1.3, 7.809], [7.933, 1.778, 11.609], [8.402, 5.485, 7.324], [6.15, 0.069, 12.581], [0.429, 5.288, 7.897], [8.326, 6.208, 15.746], [3.124, 0.401, 6.583], [3.268, 7.054, 7.321], [2.415, 1.671, 12.099], [2.961, 4.427, 10.996], [6.833, 5.886, 10.559], [9.973, 4.476, 5.605], [5.285, 6.008, 10.869], [5.148, 6.911, 12.227], [5.882, 6.712, 7.149], [1.633, 7.269, 11.547], [8.526, 9.635, 12.029], [7.131, 10.287, 9.973], [1.796, 0.036, 7.453], [5.55, 1.588, 6.032], [4.544, 6.226, 7.907], [0.854, 7.451, 10.095], [3.195, 3.532, 7.999], [9.072, 6.581, 9.436], [9.161, 2.85, 11.438], [8.739, 4.254, 10.753], [9.915, 3.295, 12.792], [1.057, 1.199, 8.347], [6.973, 10.341, 8.358], [4.412, 6.795, 5.022], [4.245, 4.676, 7.525], [9.366, 8.758, 5.17], [4.045, 2.17, 8.108], [4.572, 4.572, 11.176], [7.913, 9.271, 5.751], [8.308, 4.665, 5.927], [7.144, 5.593, 5.124], [2.264, 9.379, 8.498], [7.181, 5.69, 14.68], [2.872, 6.86, 5.743], [5.365, 10.351, 8.0], [4.6, 6.559, 9.497], [7.734, 9.245, 7.4], [2.146, 1.179, 10.603], [6.051, 6.814, 5.537], [10.154, 2.13, 10.379], [7.751, 3.126, 5.901], [7.408, 0.23, 11.542], [0.058, 2.434, 15.409], [3.919, 1.242, 12.357], [9.111, 10.423, 16.901], [1.903, 3.441, 6.987], [8.882, 6.707, 11.998], [0.908, 4.65, 6.464], [2.503, 8.66, 11.216], [4.856, 0.569, 13.468], [0.64, 10.018, 6.482], [0.274, 8.526, 5.99], [4.538, 0.976, 7.15], [0.704, 1.048, 9.897], [1.712, 7.989, 5.352], [4.038, 10.027, 14.367], [8.223, 2.281, 17.048], [2.187, 5.773, 22.156], [10.324, 2.309, 19.803], [10.16, 2.278, 21.95], [9.038, 3.815, 19.328], [2.188, 9.273, 22.159], [4.972, 2.217, 19.89], [4.884, 5.581, 19.812], [1.275, 2.317, 18.33], [10.109, 5.716, 19.793], [3.649, 3.796, 19.73], [3.653, 9.272, 23.557], [6.318, 0.529, 22.455], [7.433, 2.28, 22.157], [4.905, 5.778, 21.972], [6.318, 7.527, 22.455], [8.617, 4.994, 16.747], [4.948, 0.526, 23.929], [0.747, 9.19, 18.259], [7.764, 4.029, 23.973], [10.06, 9.41, 19.857], [6.135, 4.021, 20.34], [0.946, 4.092, 20.293], [7.43, 9.279, 22.16], [1.238, 1.354, 13.131], [3.653, 2.272, 23.557], [8.91, 2.277, 23.537], [10.202, 7.528, 23.904], [7.762, 0.53, 23.972], [10.158, 5.776, 21.95], [3.652, 5.772, 23.554], [4.905, 9.278, 21.974], [0.485, 7.537, 20.277], [2.001, 0.291, 18.081], [2.505, 7.522, 23.973], [8.397, 6.443, 19.409], [2.505, 4.022, 23.972], [4.948, 7.524, 23.93], [1.073, 0.522, 22.438], [6.124, 5.613, 18.232], [2.115, 7.621, 18.051], [1.073, 4.022, 22.435], [3.714, 0.73, 19.2], [2.505, 0.522, 23.978], [7.447, 3.963, 18.035], [8.91, 5.776, 23.537], [2.211, 4.231, 18.4], [1.336, 0.369, 16.214], [10.204, 4.024, 23.906], [4.609, 5.128, 14.295], [10.201, 0.527, 23.905], [4.948, 4.026, 23.931], [5.753, 7.478, 20.221], [4.906, 2.279, 21.974], [6.068, 0.472, 20.384], [5.954, 9.285, 18.297], [4.709, 9.398, 19.827], [3.344, 6.046, 18.562], [2.188, 2.271, 22.159], [7.079, 7.531, 18.417], [1.072, 7.523, 22.435], [8.909, 9.277, 23.537], [7.462, 0.345, 18.228], [7.432, 5.778, 22.158], [3.027, 8.435, 19.62], [7.705, 7.452, 16.567], [7.763, 7.527, 23.972], [6.318, 4.028, 22.456], [10.158, 9.277, 21.95], [2.828, 2.826, 14.52], [0.94, 0.48, 20.236], [8.983, 0.87, 19.555], [9.998, 9.419, 14.324], [10.082, 0.446, 15.46], [5.744, 6.761, 14.046], [0.815, 7.436, 12.946], [7.121, 1.834, 15.564], [8.975, 8.222, 13.192], [6.138, 3.502, 16.14], [4.757, 7.666, 15.268], [6.488, 0.357, 16.373], [5.382, 1.888, 14.393], [7.244, 8.081, 13.796], [4.354, 3.578, 15.265], [8.296, 9.045, 19.082], [0.889, 6.726, 14.617], [3.203, 9.269, 17.209], [2.349, 5.836, 11.503], [8.479, 1.236, 14.453], [9.58, 6.819, 14.845], [2.307, 3.344, 12.018], [3.421, 8.826, 15.508], [1.992, 7.615, 15.712], [6.344, 2.19, 18.516], [0.855, 5.81, 18.15], [0.924, 3.202, 14.017], [3.434, 3.859, 16.864], [1.143, 5.01, 14.494]]}, "structure_after_r2SCAN": {"cell_angstrom": [10.5, 10.5, 29.0], "elements": "O Si Si Si O O O Si O O O O O O O Si O O Si Si O O Si O O Si O O Si O Si O Si O Si O O O Si O O O O O Si Si O O O Si O O O O Si O O Si O O O O O Si O Si O Si Si Si O O O O Hf O O O Hf Hf O Hf O Hf Hf O O Hf O O O O Hf O O O O Hf Hf O O O Hf O O Hf O O O O Hf O Hf Hf O O Hf Hf Hf O O O O O O O O O Hf O O Hf Hf Hf Hf O O O O Hf O O O O O Ta Ta O Ta Ta O O O O O Ta O Al O O O O O Al O O O Ta O O", "tags": "00010101100101010011101101110001011110000001000010010101011110101100010112121211111222221212111212222222112122211212121121221211112122121122211111111111111111111111111111", "positions_angstrom": [[7.743, 0.365, 5.356], [9.655, 6.299, 7.975], [7.18, 1.645, 6.231], [8.529, 5.758, 10.703], [1.966, 5.513, 5.558], [2.659, 3.95, 9.479], [10.245, 7.582, 7.19], [1.607, 8.912, 9.902], [0.418, 9.985, 10.219], [6.762, 8.245, 5.162], [7.498, 1.3, 7.809], [8.13, 1.696, 11.615], [8.402, 5.485, 7.324], [6.362, -0.062, 12.532], [0.429, 5.288, 7.897], [8.592, 6.02, 15.613], [3.124, 0.401, 6.583], [3.268, 7.054, 7.321], [2.626, 1.568, 12.056], [3.084, 4.358, 10.973], [6.94, 5.765, 10.501], [9.973, 4.476, 5.605], [5.401, 5.934, 10.822], [5.326, 6.825, 12.193], [5.882, 6.712, 7.149], [1.785, 7.201, 11.491], [8.728, 9.543, 11.96], [7.226, 10.256, 9.952], [1.796, 0.036, 7.453], [5.55, 1.588, 6.032], [4.544, 6.226, 7.907], [0.948, 7.414, 10.083], [3.195, 3.532, 7.999], [9.135, 6.559, 9.452], [9.336, 2.801, 11.484], [8.875, 4.189, 10.796], [10.115, 3.224, 12.832], [1.057, 1.199, 8.347], [6.973, 10.341, 8.358], [4.412, 6.795, 5.022], [4.245, 4.676, 7.525], [9.366, 8.758, 5.17], [4.045, 2.17, 8.108], [4.696, 4.489, 11.098], [7.913, 9.271, 5.751], [8.308, 4.665, 5.927], [7.144, 5.593, 5.124], [2.264, 9.379, 8.498], [7.476, 5.529, 14.51], [2.872, 6.86, 5.743], [5.365, 10.351, 8.0], [4.666, 6.535, 9.498], [7.734, 9.245, 7.4], [2.331, 1.118, 10.548], [6.051, 6.814, 5.537], [10.358, 2.138, 10.431], [7.751, 3.126, 5.901], [7.608, 0.148, 11.505], [0.398, 2.313, 15.404], [4.132, 1.133, 12.296], [9.487, 10.227, 16.768], [1.903, 3.441, 6.987], [9.011, 6.61, 11.986], [0.908, 4.65, 6.464], [2.64, 8.598, 11.176], [5.068, 0.435, 13.395], [0.64, 10.018, 6.482], [0.274, 8.526, 5.99], [4.538, 0.976, 7.15], [0.848, 1.026, 9.919], [1.712, 7.989, 5.352], [4.264, 9.871, 14.273], [8.575, 2.085, 16.893], [2.544, 5.523, 22.036], [10.693, 2.073, 19.673], [10.517, 2.028, 21.829], [9.426, 3.58, 19.173], [2.545, 9.024, 22.038], [5.361, 1.979, 19.766], [5.243, 5.33, 19.699], [1.663, 2.093, 18.243], [10.467, 5.474, 19.666], [4.032, 3.552, 19.606], [4.01, 9.022, 23.436], [6.675, 0.28, 22.334], [7.79, 2.031, 22.036], [5.262, 5.529, 21.852], [6.675, 7.277, 22.334], [8.926, 4.798, 16.592], [5.305, 0.276, 23.808], [1.068, 8.961, 18.13], [8.121, 3.78, 23.853], [10.412, 9.171, 19.73], [6.513, 3.775, 20.228], [1.311, 3.858, 20.184], [7.787, 9.029, 22.039], [1.463, 1.238, 13.104], [4.01, 2.022, 23.436], [9.267, 2.028, 23.417], [10.559, 7.278, 23.783], [8.119, 0.28, 23.852], [10.516, 5.527, 21.829], [4.009, 5.523, 23.434], [5.262, 9.028, 21.853], [0.866, 7.291, 20.143], [2.367, 0.053, 18.013], [2.862, 7.272, 23.852], [8.753, 6.199, 19.283], [2.862, 3.773, 23.852], [5.306, 7.274, 23.809], [1.43, 0.273, 22.317], [6.456, 5.379, 18.121], [2.432, 7.406, 17.964], [1.43, 3.773, 22.314], [4.101, 0.521, 19.073], [2.862, 0.272, 23.857], [7.807, 3.747, 17.901], [9.267, 5.527, 23.416], [2.57, 4.01, 18.307], [1.696, 0.191, 16.137], [10.561, 3.774, 23.785], [4.926, 4.976, 14.216], [10.558, 0.277, 23.784], [5.306, 3.776, 23.81], [6.091, 7.247, 20.098], [5.263, 2.03, 21.853], [6.433, 0.235, 20.275], [6.308, 9.064, 18.166], [5.074, 9.182, 19.702], [3.657, 5.856, 18.554], [2.545, 2.021, 22.038], [7.413, 7.3, 18.325], [1.43, 7.274, 22.314], [9.266, 9.027, 23.416], [7.836, 0.106, 18.064], [7.789, 5.528, 22.037], [3.336, 8.327, 19.489], [7.938, 7.231, 16.455], [8.12, 7.277, 23.851], [6.675, 3.778, 22.335], [10.515, 9.027, 21.829], [3.109, 2.74, 14.434], [1.304, 0.235, 20.118], [9.368, 0.629, 19.397], [10.318, 9.302, 14.213], [10.459, 0.314, 15.354], [6.018, 6.642, 13.974], [0.978, 7.338, 12.889], [7.449, 1.655, 15.424], [9.201, 8.142, 13.135], [6.48, 3.326, 16.037], [5.03, 7.508, 15.216], [6.854, 0.152, 16.224], [5.641, 1.723, 14.321], [7.484, 8.011, 13.791], [4.682, 3.417, 15.164], [8.658, 8.808, 18.934], [1.119, 6.623, 14.544], [3.54, 9.063, 17.116], [2.5, 5.772, 11.475], [8.84, 1.088, 14.342], [9.833, 6.708, 14.773], [2.492, 3.245, 11.998], [3.686, 8.659, 15.413], [2.265, 7.468, 15.62], [6.736, 1.948, 18.396], [1.199, 5.571, 18.024], [1.186, 3.114, 13.984], [3.8, 3.698, 16.785], [1.408, 4.916, 14.436]]}, "run_times": ["melt and quench of 2 cells with the learned potential PET-MAD, 64 runs (170 atoms): 2,696 to 5,265 s each on 4 vCPUs (AMD EPYC, Intel Xeon).", "r²SCAN relaxation, 128 runs (170 atoms): 122 to 1,030 s each on 16 vCPUs (AMD EPYC, Intel Xeon).", "HSE06 single point, 4 runs (170 atoms): 577 to 1,175 s each on 16 vCPUs (Intel Xeon)."]}